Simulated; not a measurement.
{"formula": "K2CaEuSb2", "space_group": "P-4m2", "property": "altermagnetism and spin splitting", "method": {"name": "r²SCAN+rVV10", "program": "dft", "known_error": "Its classing of a given order agreed with a second analysis for all 137 antiferromagnets in our tests, so it is as sure as the calculated order and structure."}, "notes": ["In the calculated order, spins are opposed in all of the Eu–Eu pairs at 5.36 Å and in none at 7.58 Å. The real crystal's pattern can be another.", "The values leave out spin–orbit coupling.", "The remaining notes are on the crystal's structure and ground state.", "r²SCAN can make the volume of a compound of divalent Eu 5% too small.", "r²SCAN puts europium's filled 4f states too high, so the real gap may be much wider than r²SCAN's.", "The ground state's two gaps alone don't show whether spin–orbit coupling has inverted the bands.", "With spin–orbit coupling a gap in r²SCAN+rVV10 is usually too narrow, unless the bands are inverted, so it needn't be nearer the real one than the gap without.", "r²SCAN+rVV10 can choose the wrong magnetic order, or give one to a crystal that really has none."], "structure": {"cell": {"a": 5.359, "c": 8.304}, "sites": [["K", "2g", 0, 0.5, 0.3691], ["Ca", "1a", 0, 0, 0], ["Eu", "1b", 0.5, 0.5, 0], ["Sb", "2g", 0, 0.5, 0.7909]], "relaxed_in": "r²SCAN+rVV10", "starting_structure": "a calculated one from the Open Quantum Materials Database"}, "values": {"is_altermagnet": false, "largest_spin_moment_within_a_sphere_μB": 6.91}, "ground_state": {"method": "r²SCAN+rVV10", "program": "dft", "energy_above_hull_meV_per_atom": 36, "magnetic_order": "antiferromagnetic"}, "notes_on_the_results": {"notes": ["It isn't an altermagnet, since a translation takes one spin's atoms to the other's, which makes the two spins' bands the same at every k-point. None of the orders that were searched is one."]}}